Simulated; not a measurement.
{"formula": "ScCoSn", "space_group": "Pnma", "property": "magnetic ground state among collinear orders", "method": {"name": "r²SCAN", "program": "dft", "known_error": "On metals of V to Ni other than oxides and halides in our tests, it told rightly whether a magnet has a net moment or is an antiferromagnet in 82 of 96, made strong magnets' net moments 14% too large on average, and gave moments to 13 of 22 that have no magnetic order. Its competing phases and elements may have used one too. Put on one zero, their energies agreed within 0.13 meV per atom in nine of ten, but about one magnetic run in fifty ended in another state."}, "notes": ["The moments are spins alone, and a site's is that within a sphere whose radius is about 0.4 of its atom's shortest bond.", "The values with spin–orbit coupling rest on a further run, with no atom moved and the spins started along c. All the others leave it out.", "r²SCAN puts the magnetic metals Cr, Fe and Co too low in energy beside many of their compounds, so one that has been made can seem unstable, most of all where that element is among its competing phases.", "r²SCAN can give a metal moments that are too large, or that the real one lacks, and can choose the wrong order."], "caution": "Some of these results are doubtful; see the notes after them.", "structure": {"cell": {"a": 6.895, "b": 4.417, "c": 7.303}, "sites": [["Sc", "4c", 0.0176, 0.25, 0.2228], ["Co", "4c", 0.3485, 0.25, 0.941], ["Sn", "4c", 0.225, 0.25, 0.6035]], "relaxed_in": "r²SCAN", "starting_structure": "a calculated one from the Materials Project"}, "values": {"magnetic_order": "antiferromagnetic", "kind_of_order_is_decided_in_this_method": true, "net_moment_μB_per_formula_unit": 0.0, "site_moments_μB": {"Co": [1.37, -1.37]}, "with_spin_orbit": {"sizes_of_spin_moments_μB": {"Co": 1.37}}, "without_it_on_the_same_k_points": {"sizes_of_spin_moments_μB": {"Co": 1.37}}, "list_of_orders": [{"order": "the ground state's order (spins opposed in half of the Co–Co pairs at 3.22 Å, all at 4.38 Å, all at 5.79 Å and none at 7.39 Å)", "energy_meV_per_magnetic_atom": -52}, {"order": "spins opposed in none of the Co–Co pairs at 3.22 Å, all at 4.38 Å, all at 5.79 Å and none at 7.39 Å", "energy_meV_per_magnetic_atom": -48}, {"order": "spins opposed in half of the Co–Co pairs at 3.22 Å, all at 4.38 Å, none at 5.79 Å and all at 7.39 Å", "energy_meV_per_magnetic_atom": -47}, {"order": "spins opposed in half of the Co–Co pairs at 3.22 Å, half at 4.38 Å, half at 5.79 Å and none at 7.39 Å", "energy_meV_per_magnetic_atom": -42}, {"order": "parallel spins", "energy_meV_per_magnetic_atom": 0}, {"order": "spins opposed in all of the Co–Co pairs at 3.22 Å, none at 4.38 Å, none at 5.79 Å and none at 7.39 Å", "energy_meV_per_magnetic_atom": 37}]}, "ground_state": {"method": "r²SCAN", "program": "dft", "energy_above_hull_meV_per_atom": 22}, "notes_on_the_results": {"notes": ["By their coarse meshes of k-points, the list's energies can be several meV off.", "Spins are opposed in half of the Co–Co pairs at 3.16 Å and in all at 4.42 Å. The spins form alternating (210) layers, 2.7 Å apart.", "This is the lowest state found from 15 collinear starts. The list's distances and energies, per Co, are from rougher runs with fewer k-points, on the structure relaxed from parallel spins. With the two compared states relaxed and with the full k-points, this state lies 64 meV per Co below parallel spins. The list leaves out further states, from −41 up.", "By our own fit to the orders' energies, the couplings compete. So a non-collinear order, which this search leaves out, is likely to be lower.", "In its magnetic order, a distortion strains the crystal by up to 0.5% and shifts atoms by up to 0.02 Å, which is averaged out in the structure that is given."]}}